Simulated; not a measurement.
{"formula": "BiSc6O12", "space_group": "R-3", "property": "relaxed structure and formation energy", "method": {"name": "r²SCAN", "program": "dft", "known_error": "On oxides and halides in our tests, it missed measured formation enthalpies by 0.07 eV per atom and volumes by 1% on average. Its competing phases and elements may have used one too. Put on one zero, their energies agreed within 0.13 meV per atom in nine of ten, but about one magnetic run in fifty ended in another state."}, "notes": ["A learned potential took the relaxation's first steps, and DFT finished it. No distortion of lower symmetry was looked for, except any that an order of spins or orbitals brings, so the crystal may be unstable against one.", "The values with spin–orbit coupling rest on a further run, with no atom moved and the spins started along c. All the others leave it out. In our tests on four compounds of Pb, formation energies lay 0.12 eV per atom below measured enthalpies on average without the coupling, and 0.03 below with it.", "The hull is built from a list of measured and predicted phases of these elements, in the same method. Most of those were relaxed by a learned potential and then loosely by DFT, which in a few left the potential's cell as it was.", "In our tests the cohesive energies of 22 transition metals missed by 0.4 eV per atom on average, and a compound carries its elements' errors in proportion.", "Without spin–orbit coupling, which lowers free atoms of Tl, Pb, Bi and Po, the cohesive energy is too high.", "The states at the Fermi level are averaged over about 0.1 eV.", "A label such as O1 counts that element's sites, in the structure's order.", "No start had opposed spins.", "Our list of phases has no other structure of this formula, so none was compared.", "Without a U, r²SCAN can turn an insulating oxide or halide with moments into a metal.", "r²SCAN can give a metal moments that are too large, or that the real one lacks, and can choose the wrong order."], "caution": "Some of these results are doubtful; see the notes after them.", "values": {"formation_energy_eV_per_atom": -3.147, "energy_above_hull_meV_per_atom": 73, "cohesive_energy_eV_per_atom": 6.33, "band_gap_eV": 0.0, "states_at_fermi_level_per_eV_per_atom": 0.38, "unenhanced_sommerfeld_coefficient_mJ_per_K2_per_mol_of_atoms": 0.9, "density_g_per_cm3": 4.98, "volume_Å3_per_atom": 11.78, "magnetic_order": "ferromagnetic", "kind_of_order_is_decided_in_this_method": false, "net_moment_μB_per_formula_unit": 1.0, "formation_energy_with_spin_orbit_eV_per_atom": -3.123, "band_gap_with_spin_orbit_eV": 0.0, "states_at_fermi_level_with_spin_orbit_per_eV_per_atom": 0.39, "dimensions_of_bonding": 3, "is_polar": false, "nearest_neighbours_Å": {"Sc–O": 2.06, "Bi–O": 2.08}, "neighbours": {"Bi": "6 O at 2.08 Å [BiO₆ octahedron, angles 83 to 97°]", "Sc": "7 O (6 at 2.06 to 2.21 and 1 at 2.69 Å)", "O1": "1 Bi at 2.08 Å and 3 Sc (1 at 2.12, 1 at 2.15 and 1 at 2.69 Å)", "O2": "4 Sc at 2.06 to 2.21 Å"}, "shortest_distances_of_other_pairs_Å": {"Sc–Sc": 3.3, "Bi–Sc": 3.53}, "lowest_mixture_of_other_formulas": [{"formula": "Sc2O3", "space_group": "Ia-3", "share_of_atoms": 0.789, "formation_energy_eV_per_atom": -3.857, "structure_is_from": "the Materials Project"}, {"formula": "BiO2", "space_group": "C2/c", "share_of_atoms": 0.158, "formation_energy_eV_per_atom": -1.1, "structure_is_from": "the Materials Project"}, {"formula": "O2", "space_group": "C2/m", "share_of_atoms": 0.053, "formation_energy_eV_per_atom": -0.028, "structure_is_from": "the Materials Project"}], "energy_above_that_mixture_meV_per_atom": 73}, "structure": {"cell": {"a": 9.409, "c": 8.756}, "sites": [["Bi", "3a", 0, 0, 0], ["Sc", "18f", 0.0328, 0.2478, 0.642], ["O", "18f", 0.0246, 0.202, 0.8799], ["O", "18f", 0.0253, 0.2124, 0.3925]], "relaxed_in": "r²SCAN", "before_relaxation": {"source": "a calculated one from the Alexandria database", "space_group": "R-3", "cell": {"a": 9.51, "c": 8.856}, "sites": [["Bi", "3a", 0, 0, 0], ["Sc", "18f", 0.0306, 0.2457, 0.6407], ["O", "18f", 0.0216, 0.2022, 0.8784], ["O", "18f", 0.0241, 0.2116, 0.3921]]}}, "notes_on_the_results": {"notes": ["The formation energy is relative to rhombohedral Bi, hcp Sc (ferromagnetic in r²SCAN, unlike the real metal; the moments lower it by about 40 meV per atom) and O₂ molecules.", "The magnetic order is undecided, since the lowest states are too close to rank with confidence.", "Its Fermi level lies about 0.2 eV below a gap of about 2.8 eV, with 1 hole between them for every 19 atoms."]}, "run_times": {"relaxation_and_ground_state": ["The learned potential PET-MAD, first guess at the structure, which DFT may not use (19 atoms): 11 s on 4 vCPUs (AMD EPYC).", "r²SCAN single point, 2 runs (19 atoms): 10 s (54 k-points, spin-polarised) and 13 s (144 k-points, light settings) on 4 vCPUs (AMD EPYC).", "r²SCAN single point, 4 runs (19 atoms): from 5 s (144 k-points, spin-polarised, light settings) to 19 s (448 k-points, spin-polarised) on 16 vCPUs (AMD EPYC), summing to 46 s.", "r²SCAN relaxation (19 atoms, 160 k-points, spin-polarised, 5 steps): 20 s on 16 vCPUs (AMD EPYC).", "r²SCAN single point with band energies, 2 runs (19 atoms, 448 k-points, spin-polarised): 21 s (bands at 14 k-points) and 37 s (bands at 202 k-points) on 16 vCPUs (AMD EPYC).", "r²SCAN single point with density of states (19 atoms, 100 k-points, 800-point k-mesh for the density of states, spin-polarised): 14 s on 16 vCPUs (AMD EPYC).", "r²SCAN+SOC single point with density of states (19 atoms, 100 k-points, 800-point k-mesh for the density of states): 2.5 min on 16 vCPUs (AMD EPYC).", "Together these used 79 vCPU-minutes."]}}